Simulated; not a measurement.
{"formula": "BaTiO3", "space_group": "R3m", "property": "orbital make-up of the electronic states", "method": {"name": "r²SCAN, with Löwdin's projections of the states", "program": "our DFT code", "known_error": "In our tests on 61 crystals, our DFT code and VASP agreed within 0.05 eV on a centre and 1 point on a share nine times in ten, but another choice of orbitals often changes a share by 10 to 60% of itself, and typically moves a centre by 0.1 eV, or by 0.3 for an early metal's d and 0.7 for a metal's p."}, "notes": ["Our DFT code projects the states on free atoms' orbitals, made orthogonal by Löwdin's method, and our own script averages over energy, so counts and shares are approximate.", "A shell's centre is the mean energy of the middle 80% of its filled states, over all its element's atoms, and its marks are the means around their 10% and 90% points. Its count includes its share of the bonds, so a formally empty shell has one too.", "What a shell has below the lowest energy that is counted, as in the 2s bands of N, O and F, is left out, so its count can be short.", "Energies are from the valence-band top, and states are counted down to −12 eV, or −17 for Ba 5p. A shell may have gaps between its marks, so its centre is a mean and needn't be a level. Weight in a distant band can pull a mark far out, and the centre too.", "The shares of the highest filled and the lowest empty state are means over any states that are degenerate with them. Those within 0.3 eV can differ, since a flatter band nearby can outweigh that state.", "The rest of the states lies in shells that aren't named, such as most elements' outer s, or in no orbital, as between the atoms. Most metals' empty p shells aren't projected on, so their neighbours' counts and shares take in part of that weight.", "The empty d shell of Ba is projected on for the shares, and not for the counts.", "The d shell of Ba is wide enough to take in part of the neighbours' states, so its weight in the filled states can be too high.", "These states are calculated without spin–orbit coupling, which would split Ba 5p.", "The remaining notes are on the crystal's structure and ground state.", "The gap in r²SCAN is typically 20 to 30% too narrow, by our tests."], "structure": {"cell": {"a": 5.68, "c": 6.994}, "sites": [["Ba", "3a", 0, 0, 0], ["Ti", "3a", 0, 0, 0.4866], ["O", "9b", 0.1635, 0.8365, 0.3496]], "relaxed_in": "r²SCAN", "starting_structure": "a measured one from the Crystallography Open Database"}, "values": {"filled_shells": {"Ba 5p": {"electrons_per_atom": 5.9, "centre_eV": -10.04, "lower_mark_eV": -10.4, "upper_mark_eV": -8.2}, "Ti 3d": {"electrons_per_atom": 2.0, "centre_eV": -2.8, "lower_mark_eV": -3.9, "upper_mark_eV": -1.5}, "O 2p": {"electrons_per_atom": 5.1, "centre_eV": -1.95, "lower_mark_eV": -3.6, "upper_mark_eV": -0.5}}, "shares_within_0.3_eV_of_the_valence_band_top_percent": {"O 2p": 97, "Ba 5d": 2, "the rest": 1}, "shares_within_0.3_eV_of_the_conduction_band_bottom_percent": {"Ti 3d": 86, "O 2p": 10, "Ba 5d": 3, "the rest": 1}, "shares_of_the_highest_filled_state_percent": {"O 2p": 99, "the rest": 1}, "shares_of_the_lowest_empty_state_percent": {"Ti 3d": 86, "O 2p": 9, "Ba 5d": 4, "the rest": 1}}, "ground_state": {"method": "r²SCAN", "program": "our DFT code", "energy_above_hull_meV_per_atom": 0, "magnetic_order": "none"}, "notes_on_the_results": {"notes": ["The highest energy at which Ba 5p holds most of the states is −9.69 eV, and the next band begins 5.40 eV above that."]}, "run_times": {"this_property": ["Our DFT code, r²SCAN single point with density of states, 2 runs (5 atoms, 6×6×6 k-mesh, 14×14×14 k-mesh for the density of states): 19 to 20 s each on 4 vCPUs (AMD EPYC).", "Of these, the runs added for the analysis of the shells used 76 vCPU-seconds.", "Of these, the runs added for the analysis of the band edges used 80 vCPU-seconds."]}}